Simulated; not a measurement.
{"formula": "Bi3WO7", "space_group": "C2", "property": "orbital make-up of the electronic states", "method": {"name": "r²SCAN+U (U = 3 eV on W), with Löwdin's projections of the states", "program": "our DFT code", "known_error": "In our tests on eleven compounds of Cr to Ni, VASP's U, which acts on other orbitals than our DFT code's, gave the d states 1 to 9 points more of the valence edge, in one made the lowest empty state another band's, and moved the d states' centre up by up to 0.4 eV and the anion's p down by up to 0.6 in the five where those were compared, while another choice of orbitals often changes a share by 10 to 60% of itself."}, "notes": ["Our DFT code projects the states on free atoms' orbitals, made orthogonal by Löwdin's method, and our own script averages over energy, so counts and shares are approximate.", "A shell's centre is the mean energy of the middle 80% of its filled states, over all its element's atoms, and its marks are the means around their 10% and 90% points. Its count includes its share of the bonds, so a formally empty shell has one too.", "What a shell has below the lowest energy that is counted, as in the 2s bands of N, O and F, is left out, so its count can be short.", "Energies are from the valence-band top, and states are counted down to −12 eV, or −17 for Bi 6s. A shell may have gaps between its marks, so its centre is a mean and needn't be a level. Weight in a distant band can pull a mark far out, and the centre too.", "The U lowers the filled states of the shell that it acts on and raises the empty ones, so these figures depend on its size.", "The shares of the highest filled and the lowest empty state are means over any states that are degenerate with them. Those within 0.3 eV can differ, since a flatter band nearby can outweigh that state.", "The rest of the states lies in shells that aren't named, such as most elements' outer s, or in no orbital, as between the atoms. Most metals' empty p shells aren't projected on, so their neighbours' counts and shares take in part of that weight.", "These states are calculated without spin–orbit coupling, which would split Bi 6p and W 5d.", "The remaining notes are on the crystal's structure and ground state.", "The gap in r²SCAN+U may be too narrow, but a U on Mo or W can also open a gap in a crystal that is really a metal.", "The magnetic orders were compared without spin–orbit coupling, which is strong on W, and can change which is lowest.", "r²SCAN+U can choose the wrong magnetic order, or give one to a crystal that really has none.", "A U can give moments to a compound with one d electron that really has none, as it does the metal SrVO₃, and VO₂, whose ions really pair.", "With a U, an order of the d orbitals can distort a crystal far more than it really does."], "caution": "The crystal's structure or ground state is in some doubt; see the notes after the results.", "structure": {"cell": {"a": 7.766, "b": 11.04, "c": 7.621, "beta": 90.98}, "sites": [["Bi", "4c", 0.0475, 0, 0.2489], ["Bi", "4c", 0.2337, 0.2602, 0.0203], ["Bi", "4c", 0.2386, 0.7419, 0.4929], ["W", "4c", 0.0054, 0.4914, 0.2504], ["O", "2a", 0, 0.1513, 0], ["O", "2a", 0, 0.4215, 0], ["O", "2a", 0, 0.8905, 0], ["O", "2b", 0, 0.1583, 0.5], ["O", "2b", 0, 0.5293, 0.5], ["O", "2b", 0, 0.8771, 0.5], ["O", "4c", 0.1586, 0.6081, 0.1957], ["O", "4c", 0.1645, 0.3532, 0.2883], ["O", "4c", 0.202, 0.6103, 0.778], ["O", "4c", 0.2056, 0.379, 0.7199]], "relaxed_in": "r²SCAN+U (U = 3 eV on W)", "starting_structure": "a calculated one from the Alexandria database"}, "values": {"filled_shells": {"Bi 6s": {"electrons_per_atom": 1.8, "centre_eV": -9.5, "lower_mark_eV": -11.3, "upper_mark_eV": -1.9}, "Bi 6p": {"electrons_per_atom": 1.3, "centre_eV": -5.06, "lower_mark_eV": -6.8, "upper_mark_eV": -2.7}, "W 5d": {"electrons_per_atom": 3.3, "centre_eV": -4.99, "lower_mark_eV": -7.2, "upper_mark_eV": -0.4}, "O 2p": {"electrons_per_atom": 5.0, "centre_eV": -4.2, "lower_mark_eV": -7.0, "upper_mark_eV": -2.1}}, "shares_within_0.3_eV_of_the_valence_band_top_percent": {"W 5d": 51, "O 2p": 37, "Bi 6p": 7, "Bi 6s": 2, "the rest": 2}, "shares_within_0.3_eV_of_the_conduction_band_bottom_percent": {"Bi 6p": 40, "W 5d": 36, "O 2p": 15, "Bi 6s": 1, "the rest": 9}, "shares_of_the_highest_filled_state_percent": {"W 5d": 49, "O 2p": 38, "Bi 6p": 7, "Bi 6s": 2, "the rest": 2}, "shares_of_the_lowest_empty_state_percent": {"Bi 6p": 55, "W 5d": 16, "O 2p": 13, "Bi 6s": 1, "the rest": 15}}, "ground_state": {"method": "r²SCAN+U", "program": "our DFT code", "energy_above_hull_meV_per_atom": 80, "magnetic_order": "antiferromagnetic"}, "notes_on_the_results": {"notes": ["The remaining notes are on the crystal's structure and ground state.", "The crystal's relaxation began in space group C222_1 with 22 atoms in the primitive cell, and didn't keep that symmetry.", "Started from a learned potential's guess instead, DFT relaxes the crystal into another form, with space group P1 and 14.89 Å³ per atom, which is 4 meV per atom lower.", "The electrons with a U may settle in several states, and this is the lowest that a search found in this cell.", "The ground state's band edges weren't searched for again with spin–orbit coupling, so its gap with that may be too wide."]}, "run_times": {"this_property": ["Our DFT code, r²SCAN+U single point with density of states (44 atoms, 48 k-points, 324-point k-mesh for the density of states, spin-polarised): 4.9 min on 16 vCPUs (AMD EPYC)."]}}